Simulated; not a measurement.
{"formula": "AcCuMgSe3", "space_group": "P2_1/m", "property": "relaxed structure and formation energy", "method": {"name": "r²SCAN", "program": "dft", "known_error": "On compounds other than oxides and halides in our tests, it missed measured formation enthalpies by 0.06 eV per atom and volumes by 1.6% on average."}, "notes": ["A learned potential took the relaxation's first steps, and DFT finished it. No distortion of lower symmetry was looked for, except any that an order of spins or orbitals brings, so the crystal may be unstable against one.", "The values with spin–orbit coupling rest on a further run, with no atom moved. All the others leave it out.", "The hull is built from a list of measured and predicted phases of these elements, in the same method. Most of those were relaxed by a learned potential and then loosely by DFT, which in a few left the potential's cell as it was.", "In our tests the cohesive energies of 22 transition metals missed by 0.4 eV per atom on average, and a compound carries its elements' errors in proportion.", "A label such as Se1 counts that element's sites, in the structure's order.", "The formation energy is relative to fcc Cu, hcp Mg, fcc Ac and trigonal Se.", "Our list of phases has no other structure of this formula, so none was compared.", "Actinium has no stable isotope, so this crystal is radioactive.", "r²SCAN puts Cu's and Ag's filled d levels too high, so such a compound's gap is typically 0.6 to 1.1 eV too narrow, and can close."], "values": {"formation_energy_eV_per_atom": -1.511, "energy_above_hull_meV_per_atom": 16, "cohesive_energy_eV_per_atom": 4.3, "band_gap_eV": 1.17, "gap_is_direct": false, "least_direct_gap_eV": 1.19, "density_g_per_cm3": 6.32, "volume_Å3_per_atom": 24.15, "magnetic_order": "none", "formation_energy_with_spin_orbit_eV_per_atom": -1.507, "band_gap_with_spin_orbit_eV": 1.16, "least_direct_gap_with_spin_orbit_eV": 1.2, "dimensions_of_bonding": 3, "is_polar": false, "nearest_neighbours_Å": {"Cu–Se": 2.48, "Mg–Se": 2.67, "Ac–Se": 3.11}, "neighbours": {"Cu": "4 Se (2 at 2.48 and 2 at 2.53 Å), 2 Cu at 2.59 Å and 1 Ac at 3.32 Å [CuSe₄ tetrahedron, angles 104 to 118°]", "Mg": "6 Se (1 at 2.67, 3 at 2.76 and 2 at 2.82 Å) [MgSe₆ octahedron, angles 85 to 96°]", "Ac": "7 Se at 3.11 to 3.28 Å and 1 Cu at 3.32 Å", "Se1": "1 Cu at 2.48 Å, 2 Mg at 2.82 Å and 3 Ac (2 at 3.15 and 1 at 3.28 Å)", "Se2": "3 Mg (1 at 2.67 and 2 at 2.76 Å) and 2 Ac at 3.11 Å", "Se3": "3 Cu (1 at 2.48 and 2 at 2.53 Å), 1 Mg at 2.76 Å and 2 Ac at 3.21 Å"}, "shortest_distances_of_other_pairs_Å": {"Cu–Mg": 3.5, "Mg–Mg": 3.87}, "lowest_mixture_of_other_formulas": [{"formula": "Ac2CuSe4", "space_group": "P2_1/m", "share_of_atoms": 0.583, "formation_energy_eV_per_atom": -1.777, "structure_is_from": "OQMD"}, {"formula": "MgSe", "space_group": "P6_3mc", "share_of_atoms": 0.333, "formation_energy_eV_per_atom": -1.473, "structure_is_from": "the Materials Project"}, {"formula": "Cu", "share_of_atoms": 0.083}], "energy_above_that_mixture_meV_per_atom": 16}, "structure": {"cell": {"a": 8.222, "b": 4.1, "c": 8.857, "beta": 103.87}, "sites": [["Cu", "2e", 0.0731, 0.25, 0.0768], ["Mg", "2e", 0.6608, 0.25, 0.6508], ["Ac", "2e", 0.1903, 0.25, 0.7433], ["Se", "2e", 0.1067, 0.25, 0.3626], ["Se", "2e", 0.5611, 0.25, 0.3409], ["Se", "2e", 0.7657, 0.25, 0.971]], "relaxed_in": "r²SCAN", "before_relaxation": {"source": "a calculated one from the Alexandria database", "space_group": "P2_1/m", "cell": {"a": 8.238, "b": 4.116, "c": 8.892, "beta": 103.46}, "sites": [["Cu", "2e", 0.0732, 0.25, 0.0781], ["Mg", "2e", 0.66, 0.25, 0.6502], ["Ac", "2e", 0.1875, 0.25, 0.7436], ["Se", "2e", 0.1068, 0.25, 0.3641], ["Se", "2e", 0.563, 0.25, 0.3406], ["Se", "2e", 0.7637, 0.25, 0.9717]]}}, "notes_on_the_results": {"notes": ["Through its 4 Se, Cu shares edges with 2 Cu, 2 Mg and 3 Ac, and corners with 2 Cu (Cu–Se–Cu 108°), 1 Mg and 3 Ac. Through its 6 Se, Mg shares edges with 2 Cu, 4 Mg and 4 Ac, and corners with 1 Cu and 6 Ac. Through its 7 Se, Ac shares faces with 2 Ac, edges with 3 Cu, 4 Mg and 2 Ac, and corners with 3 Cu and 6 Mg.", "The MgSe in the mixture lies 11 meV per atom below a measured form, which is in space group Fm-3m (COD 9008673).", "No moments survive from a start with parallel spins.", "The band gap is indirect, from Γ to the zone-boundary point k = (0, 0, 0.5). The least direct gap lies at the zone-boundary point k = (0, 0, 0.5). Here k is in the reciprocal axes of the conventional cell."]}, "run_times": {"relaxation_and_ground_state": ["The learned potential PET-MAD, first guess at the structure, which DFT may not use (12 atoms): 11 s on 4 vCPUs (AMD EPYC).", "r²SCAN single point, 3 runs (12 atoms): from 28 s (24 k-points) to 81 s (36 k-points, spin-polarised) on 4 vCPUs (Intel Xeon), summing to 3.0 min.", "r²SCAN relaxation (12 atoms, 36 k-points, 8 steps): 3.5 min on 4 vCPUs (Intel Xeon).", "r²SCAN single point with band energies (12 atoms, 36 k-points, bands at 93 k-points): 32 s on 16 vCPUs (Intel Xeon).", "r²SCAN single point with band energies (12 atoms, 36 k-points, bands at 22 k-points): 39 s on 4 vCPUs (Intel Xeon).", "r²SCAN+SOC single point with band energies (12 atoms, 24 k-points, bands at 14 k-points): 80 s on 16 vCPUs (Intel Xeon).", "Together these used 59 vCPU-minutes."]}}